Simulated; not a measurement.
{"formula": "PbCu2O2", "space_group": "C2/c", "property": "an insulator's quasiparticle gap, as photoemission measures it", "method": {"name": "G₀W₀, starting from the crystal as relaxed in r²SCAN", "program": "dft", "settings": {"start": "HSE06"}, "as_run": ["G₀W₀ from HSE06, by the DFT code, on the structure that r²SCAN relaxed in the DFT code, with the screening's full dependence on frequency and without spin–orbit coupling or phonons."], "by_quantity": ["band gap, least direct gap: G₀W₀ from HSE06"], "in_general": "One step of many-body perturbation theory corrects a starting functional's band edges for screened exchange and correlation. Excitons, phonons and spin–orbit coupling, which usually lower absorption edges, are left out. Started from r²SCAN it averaged 0.1 eV above 24 simple solids' measured gaps, and started from HSE06 0.3, scattering by 0.2. Those tests extrapolated the basis, where this calculation takes the DFT code's correction for it, and their errors needn't hold where compact d or f levels form a band edge. The DFT code calculates the quasiparticle levels. Our own scripts extrapolate them in k-points, apply the DFT code's correction for the incomplete basis, interpolate the corrections onto the crystal's denser bands, and for heavy atoms may estimate spin–orbit coupling from its effect in r²SCAN."}, "notes": ["G₀W₀ from HSE06, by the DFT code, on the structure that r²SCAN relaxed in the DFT code, with the screening's full dependence on frequency and without spin–orbit coupling or phonons."], "caution": "Some of these results are doubtful; see the notes after them.", "structure": {"cell": {"a": 8.125, "b": 8.349, "c": 6.013, "beta": 132.51}, "sites": [["Pb", "4e", 0, 0.3769, 0.25], ["Cu", "4a", 0, 0, 0], ["Cu", "4c", 0.25, 0.25, 0], ["O", "8f", 0.1709, 0.1803, 0.2074]], "relaxed_in": "r²SCAN", "starting_structure": "a measured one from the Crystallography Open Database"}, "values": {"band_gap_by_G₀W₀_from_HSE06_in_eV": 1.93, "least_direct_gap_by_G₀W₀_from_HSE06_in_eV": 2.05, "excess_of_the_least_direct_gap_over_the_band_gap_by_G₀W₀_from_HSE06_in_eV": 0.11}, "notes_on_the_results": {"notes": ["Band gap by G₀W₀: 1.93 eV, indirect, from the zone-boundary point k = (0.5, 0.5, 0) to the zone-boundary point k = (0, 1, 0). The least direct gap is 2.05 eV, at the zone-boundary point k = (0, 1, 0). In r²SCAN the valence-band top is at the zone-boundary point k = (0.5, 0.5, −0.5), where G₀W₀'s band is too near its own top to tell which is higher. Here k is in the reciprocal axes of the conventional cell.", "In HSE06, G₀W₀'s two edge states lie 1.58 eV apart. The quasiparticles' weights Z are 0.73 at the top and 0.81 at the bottom.", "Convergence: 90 k-points, with the screening and the empty bands cut off at 100 eV, give an unconverged 1.28 eV between the final edge states. Extrapolating the mesh, from 48 and 90 points, changes that by −0.01 eV. The DFT code's own correction for the incomplete basis, taken from two further runs on that finer mesh, one without it and one with it and with the program's own choice of bands and screening cutoff, changes those states' separation by +0.65 eV. An edge lies between the mesh's points, where the correction is interpolated. The numerical error is about ±0.27 eV, mostly from the basis. That error's share from the basis isn't measured for this crystal, but is taken as 40% of the correction, and at least 0.25 eV.", "The compact d levels of Cu converge very slowly with the basis in GW, so where they form a band edge, the gap rests on the DFT code's correction for that basis, and may be off by a few tenths of an eV. Spin–orbit coupling narrows r²SCAN's gap by 0.10 eV."], "on_the_method": {"caveats": ["The compact d levels of Cu converge very slowly with the basis in GW, so where they form a band edge, the gap rests on the DFT code's correction for that basis, and may be off by a few tenths of an eV.", "An edge lies between the mesh's points, where the correction is interpolated. The numerical error is about ±0.27 eV, mostly from the basis. That error's share from the basis isn't measured for this crystal, but is taken as 40% of the correction, and at least 0.25 eV."], "uncertainty_of_the_calculation": {"band gap": "0.27 eV"}}}, "run_times": {"this_calculation": ["G₀W₀@HSE06 quasiparticle energies with their ground state (10 atoms, 48 k-points, 405 bands, 100 eV screening cutoff): 43 s on 16 vCPUs (Intel Xeon).", "G₀W₀@HSE06 quasiparticle energies with their ground state (10 atoms, 90 k-points, 405 bands, 100 eV screening cutoff): 37 s on 60 vCPUs (AMD EPYC).", "G₀W₀@HSE06 quasiparticle energies without the basis correction, with their ground state (10 atoms, 90 k-points, 405 bands, 100 eV screening cutoff): 4.3 min on 16 vCPUs (Intel Xeon).", "G₀W₀@HSE06 quasiparticle energies with the basis correction, with their ground state (10 atoms, 90 k-points, 282 bands, 100 eV screening cutoff): 4.2 min on 16 vCPUs (Intel Xeon).", "r²SCAN single point with band energies (10 atoms, 144 k-points, bands at 45 k-points): 10 s on 4 vCPUs (Intel Xeon).", "r²SCAN+SOC single point with band energies (10 atoms, 5×5×5 k-mesh, with a search for the band edges over many further k-points): 9 s on 16 vCPUs (AMD EPYC).", "Together these used 3.1 vCPU-hours."]}}